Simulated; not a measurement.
{"formula": "LaPrBr5", "space_group": "P2_1/m", "property": "refractive index and optical absorption", "method": {"name": "r²SCAN+rVV10 by independent particles, moved to HSE06's gap, without excitons, local fields, phonons or spin–orbit coupling", "program": "our DFT code", "known_error": "We have no test on magnets or with 4f electrons held in the core, and in our tests on 54 other crystals with direct gaps over 1.2 eV, it missed the refractive index measured below the gap by 3% on average."}, "notes": ["The onsets share the error of HSE06's gap. We have no test on such magnets, and in our tests on 44 magnetic insulators of 3d metals HSE06 missed the measured gap by 0.7 eV on average.", "The remaining notes are on the crystal's structure and ground state.", "Pr is calculated as trivalent, with its 4f electrons held in the core, so their moment and levels are left out. Its PAW file is pslibrary's, regenerated with an added f projector that was set by agreement with VASP.", "r²SCAN+rVV10 can choose the wrong magnetic order, or give one to a crystal that really has none."], "caution": "The crystal's structure or ground state is in some doubt; see the notes after the results.", "values": {"refractive_index_at_long_wavelengths": 2.34, "electronic_permittivity": 5.46, "refractive_index_at_589_nm": 2.29, "refractive_index_at_589_nm_by_polarisation": {"at 42° from a": 2.06, "at 40° from c": 2.4, "along b": 2.43}, "birefringence_at_long_wavelengths": 0.368, "birefringence_at_589_nm": 0.371, "abbe_number": null, "onset_of_direct_absorption_at_1_per_μm_eV": 1.13, "onset_above_band_gap_eV": 0.18, "onset_of_direct_absorption_at_10_per_μm_eV": 1.51, "direct_absorption_at_589_nm_per_μm": 5.8, "efficiency_of_an_ideal_solar_cell_0.5_μm_thick_by_direct_absorption_percent": 25.6}, "structure": {"cell": {"a": 7.794, "b": 4.223, "c": 13.397, "beta": 88.49}, "sites": [["La", "2e", 0.0699, 0.25, 0.1637], ["Pr", "2e", 0.5744, 0.25, 0.6585], ["Br", "2e", 0.1539, 0.25, 0.9316], ["Br", "2e", 0.3083, 0.25, 0.49], ["Br", "2e", 0.6504, 0.25, 0.8787], ["Br", "2e", 0.6732, 0.25, 0.2712], ["Br", "2e", 0.9565, 0.25, 0.6731]], "relaxed_in": "r²SCAN+rVV10", "starting_structure": "a calculated one from the Alexandria database"}, "ground_state": {"method": "r²SCAN+rVV10", "program": "our DFT code", "energy_above_hull_meV_per_atom": 0, "magnetic_order_without_4f_moments": "antiferromagnetic", "kind_of_order_is_decided_in_this_method": false}, "notes_on_the_results": {"notes": ["Every transition is moved up by 0.33 eV, which makes the least direct gap 1.07 eV, as in HSE06. The band gap in HSE06 is 0.95 eV, and without phonons nothing is absorbed between the two.", "The transition across r²SCAN+rVV10's least direct gap is forbidden or nearly so: its Kane energy 2|p|²/m is under 0.01 eV. No transition at that point up to 3.0 eV higher has a mean Kane energy of 1 eV.", "Some polarisation reaches 1 per μm at 1.11 eV, and at 1.68 eV all of them do, a spread of 0.57 eV. The first polarisation lies at 4° from a and the last at 33° from c, 62° apart.", "Up to 8 eV, the mean ε₂, smoothed by 0.1 eV, has peaks of 3.1 at 1.7 eV, 2.7 at 2.5 eV and 8.3 at 7.4 eV.", "Light of 589 nm lies above the direct gap, so the index there is the real part of a complex one, which we haven't tested and which can change fast with the wavelength. The mean index doesn't rise from 656 nm to 486, where it is 2.21 and 2.01, so it has no Abbe number.", "Sunlight (AM1.5G) offers 51.1 mA/cm² above the band gap of 0.95 eV, of which a film 500 nm thick on a mirror, with no reflection at its front, absorbs 42.5 by direct transitions. With only the radiative loss of a perfect absorber with that gap, a film's efficiency would be 25.6%.", "In a magnet one shift for all transitions is crude, and those within an ion's own shell, which colour many such crystals, are missing. The 4f electrons of Pr are held in the core, so every transition from or to them is missing, and the real crystal can absorb light below these onsets. r²SCAN+rVV10 misplaces the f levels of La, so the transitions from or to them are unreliable.", "The remaining notes are on the crystal's structure and ground state.", "The magnetic order is undecided, since the lowest states are too close to rank with confidence.", "The gap depends on the order: in r²SCAN+rVV10 and on the same k-points, another state, with a net moment of 1.0 μB per formula unit, has a gap that is 0.21 eV narrower.", "Where a spin is spread over several atoms, as here, the gap in r²SCAN+rVV10 was typically about half of HSE06's in our tests."]}, "run_times": {"this_property": ["Our DFT code, HSE06 single point with band energies (28 atoms, 15 k-points, bands at 10 k-points, spin-polarised): 21 min on 32 vCPUs (Intel Xeon).", "Our DFT code, r²SCAN+rVV10 single point with independent-particle optics (28 atoms, 48 k-points, 24-point k-mesh for the optics, 335 bands, k·p interpolation between the k-points, spin-polarised): 4.4 min on 16 vCPUs (Intel Xeon).", "Our DFT code, r²SCAN+rVV10 single point with independent-particle optics (28 atoms, 48 k-points, 1 k-point for the optics, 113 empty bands, spin-polarised): 1.9 min on 16 vCPUs (Intel Xeon).", "Together these used 13 vCPU-hours."]}}